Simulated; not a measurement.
{"formula": "WMo", "space_group": "Fd-3m", "property": "vacancy", "of": {"defect": "Mo vacancy", "charge": 0}, "method": {"name": "r²SCAN supercell, relaxed in a fixed cell", "program": "dft", "known_error": "In 25 pure metals the vacancy's energy was 0.3 eV from the measured one on average and up to 1.1 eV off; no alloy or metallic compound was checked, and of magnetic compounds only two oxides, whose O vacancies were 0.3 and 0.9 eV too high."}, "notes": ["It is in a supercell of 64 atoms that repeats every 10.9 Å.", "In the compound the chemical potential of Mo is at most its element's, and wherever it is lower, the vacancy costs less by as much.", "The values leave out spin–orbit coupling."], "values": {"formation_energy_with_its_atom_put_in_its_element_eV": 3.29, "the_same_with_no_atom_moved_eV": 3.38, "element_as": "bcc Mo (space group Im-3m)", "change_of_net_moment_muB": 0.0}, "structure": {"origin_choice": 2, "cell": {"a": 6.32}, "sites": [["W", "8a", 0.125, 0.125, 0.125], ["Mo", "8b", 0.375, 0.375, 0.375]], "relaxed_in": "r²SCAN", "starting_structure": "an ordered model of a disordered alloy, made by putting other elements into a structure from the Materials Project or the Crystallography Open Database and relaxing it with the learned potential PET-OMat"}, "ground_state": {"method": "r²SCAN", "program": "dft", "energy_above_hull_meV_per_atom": 7, "magnetic_order": "none"}, "notes_on_the_results": {"notes": ["Relaxing moves the nearest atoms: 10 W by 0.03 Å inwards on average; 4 Mo by 0.03 Å inwards on average.", "A learned potential (PET-OMat) gave DFT its first guess, and found no other low minimum by pushing the atoms around this vacancy.", "The remaining notes are on the crystal's structure and ground state.", "The crystal lies 7 meV per atom above another structure of this formula, one from OQMD in space group Pm-3m."]}, "run_times": {"this_property": ["The learned potential PET-OMat, relaxations of a supercell with a vacancy (63 atoms, 1 defect position): 22 s on 16 vCPUs (AMD EPYC).", "r²SCAN relaxation in a fixed cell, 2 runs (3×3×3 k-mesh, 4 steps): 26 s (63 atoms) and 31 s (64 atoms) on 16 vCPUs (AMD EPYC).", "r²SCAN single point, 4 runs (63 atoms): from 26 s (3×3×3 k-mesh) to 88 s (6×6×6 k-mesh) on 16 vCPUs (AMD EPYC), summing to 3.8 min.", "r²SCAN single point, 2 runs (4 atoms): 4 s (432 k-points) and 6 s (3,456 k-points) on 4 vCPUs (AMD EPYC).", "Together these used 82 vCPU-minutes.", "Its runs, timed or not, include those on the perfect crystal, but not any shared ones behind its element's energy."]}}